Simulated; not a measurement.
{"formula": "Rb2TlCrBr6", "space_group": "P2_1/c", "property": "band gap", "method": {"name": "HSE06, without phonons or spin–orbit coupling, but for the values that name the coupling", "program": "dft", "known_error": "In our tests on 44 magnetic insulators of 3d metals, HSE06 missed the measured gap, mostly an edge of absorption, by 0.7 eV on average, and was usually too wide."}, "notes": ["Whether the gap is direct is judged in the zone of the magnetic cell, which is twice as large as the crystal's primitive cell and folds its bands.", "Excitations within a partly filled d shell can absorb light far below this gap.", "That is with the moments along c, and is only an estimate, since a magnet's band edges may be other states in the two methods.", "The remaining notes are on the crystal's structure and ground state.", "r²SCAN+U+rVV10 can choose the wrong magnetic order, or give one to a crystal that really has none."], "values": {"band_gap_eV": 2.57, "gap_type": "indirect, but nearly direct", "least_direct_gap_eV": 2.59, "band_gap_with_spin_orbit_eV": 2.49, "sizes_of_the_largest_moments_within_atomic_spheres_μB": {"Cr": 2.96}}, "structure": {"cell": {"a": 7.507, "b": 8.051, "c": 13.411, "beta": 124.46}, "sites": [["Rb", "4e", 0.2829, 0.0763, 0.754], ["Tl", "2a", 0, 0, 0], ["Cr", "2d", 0.5, 0, 0.5], ["Br", "4e", 0.1987, 0.0111, 0.2779], ["Br", "4e", 0.2563, 0.6643, 0.0381], ["Br", "4e", 0.3737, 0.2294, 0.0374]], "relaxed_in": "r²SCAN+U+rVV10 (U = 1 eV on Cr)", "starting_structure": "a calculated one from the Alexandria database"}, "ground_state": {"method": "r²SCAN+U+rVV10", "program": "dft", "energy_above_hull_meV_per_atom": 29, "band_gap_eV": 1.88, "band_gap_with_spin_orbit_eV": 1.8, "magnetic_order": "antiferromagnetic"}, "notes_on_the_results": {"notes": ["The gap with spin–orbit coupling is HSE06's, less the 0.08 eV that the coupling takes from the gap in r²SCAN+U+rVV10 on this structure."]}, "run_times": {"this_property": ["HSE06 single point with band energies (40 atoms, 6 k-points, bands at 8 k-points, spin-polarised): 3.1 min on 32 vCPUs (Intel Xeon)."]}}